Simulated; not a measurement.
{"formula": "Ba4PdPt", "space_group": "C2/c", "property": "Bader charges", "method": {"name": "r²SCAN+rVV10, with Bader's analysis of the density", "program": "our DFT code", "known_error": "In our tests on over 100 crystals, our DFT code's and VASP's mean charges of an element differed by 0.01 e in the median, and by about 0.3 e at most, in perchlorates, where our DFT code's match a calculation with all the electrons."}, "notes": ["Sites are numbered by element in the order of the structure's list, and are given only where an element's atoms differ by 0.05 e or more.", "A Bader charge is not an oxidation state: in a salt it's usually smaller, and in an alloy it also counts how the atoms share the space.", "Our own script averages the atoms' charges, and gives any maximum of the density on a bond between two like atoms of a non-metal or metalloid to those atoms.", "The values leave out spin–orbit coupling."], "caution": "Some of these results are doubtful; see the notes after them.", "structure": {"cell": {"a": 9.17, "b": 18.113, "c": 7.819, "beta": 125.89}, "sites": [["Ba", "8f", 0.2461, 0.0522, 0.2458], ["Ba", "8f", 0.2471, 0.1824, 0.7501], ["Pd", "4e", 0, 0.4289, 0.25], ["Pt", "4e", 0, 0.9298, 0.25]], "relaxed_in": "r²SCAN+rVV10", "starting_structure": "a calculated one from the Alexandria database"}, "values": {"mean_charges_e": null}, "ground_state": {"method": "r²SCAN+rVV10", "program": "our DFT code", "energy_above_hull_meV_per_atom": 30, "magnetic_order": "ferromagnetic", "kind_of_order_is_decided_in_this_method": false}, "notes_on_the_results": {"notes": ["A run for this analysis departs from the ground state's: a moment differs by 0.44 μB. So one of the two isn't converged, or they are in different states. For that reason its figures, which follow, don't count as the crystal's values.", "Bader charges, in e, as each element's mean: Ba +0.82, Pd −1.56 and Pt −1.73.", "Where an element's atoms differ, their charges by site are: Ba1 +1.02 and Ba2 +0.62.", "The atoms' regions have mean volumes, in Å³, of: Ba 44.3, Pd 42.6 and Pt 43.1.", "The remaining notes are on the crystal's structure and ground state.", "Another structure of this formula, one from Alexandria in space group C2/m, lies 25 meV per atom below the crystal.", "The magnetic order is undecided, since no order with opposed spins was tried. DFT often gives a metal weak moments that the real one lacks, so this one's may not be real."]}, "run_times": {"this_property": ["Our DFT code, r²SCAN+rVV10 single point with Bader charges (12 atoms, 189 k-points, spin-polarised): 4.0 min on 16 vCPUs (Intel Xeon)."]}}